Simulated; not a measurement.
{"formula": "BaCuZnF7", "space_group": "P2_1/c", "property": "electric field gradients and quadrupole couplings", "method": {"name": "r²SCAN", "program": "dft", "known_error": "In our tests on 74 crystals, none a known magnet or with a U, 83 quadrupole couplings lay typically 10% from the measured ones, but small ones can be far off, and in four salts with nearly degenerate d orbitals Fe's Mössbauer splittings were mostly 1.6 to 3 times too large."}, "notes": ["The gradients are for atoms at rest. Vzz is the tensor's principal value of largest size. A coupling is the size of eQVzz/h, for the isotope's tabulated quadrupole moment Q (Stone, IAEA, INDC(NDS)-0833, 2021). A site's number counts its element's sites in the structure's order.", "The gradients are those of the magnetic state, whose order, uneven filling of the orbitals or slight distortion can give a site a gradient or an asymmetry that the structure's symmetry forbids. Where it makes a site's atoms differ, the largest is given. An NQR line leaves out the hyperfine field of that order, which would split it.", "The remaining notes are on the crystal's structure and ground state.", "r²SCAN can choose the wrong magnetic order, or give one to a crystal that really has none."], "caution": "Some of these results are doubtful; see the notes after them.", "values": {"sites": {"Ba": {"Vzz_1e21_V_per_m2": 5.34, "asymmetry": 0.82, "isotope": "137Ba", "quadrupole_coupling_size_MHz": 30.5, "highest_NQR_line_MHz": 16.9}, "Cu": {"Vzz_1e21_V_per_m2": -1.64, "asymmetry": 0.23, "Vzz_axis": "towards a neighbouring F", "isotope": "63Cu", "quadrupole_coupling_size_MHz": 8.72, "highest_NQR_line_MHz": 4.4}, "Zn": {"Vzz_1e21_V_per_m2": -4.56, "asymmetry": 0.1, "isotope": "67Zn", "quadrupole_coupling_size_MHz": 13.5, "highest_NQR_line_MHz": 4.03}, "F1": {"Vzz_1e21_V_per_m2": 10.8, "asymmetry": 0.37}, "F2": {"Vzz_1e21_V_per_m2": 6.95, "asymmetry": 0.47}, "F3": {"Vzz_1e21_V_per_m2": 13.5, "asymmetry": 0.44}, "F4": {"Vzz_1e21_V_per_m2": 11.9, "asymmetry": 0.13}, "F5": {"Vzz_1e21_V_per_m2": 14.9, "asymmetry": 0.19}, "F6": {"Vzz_1e21_V_per_m2": 13.2, "asymmetry": 0.58}, "F7": {"Vzz_1e21_V_per_m2": 9.58, "asymmetry": 0.6}}}, "structure": {"cell": {"a": 5.52, "b": 9.822, "c": 9.495, "beta": 93.06}, "sites": [["Ba", "4e", 0.2415, 0.1819, 0.0002], ["Cu", "4e", 0.305, 0.614, 0.1871], ["Zn", "4e", 0.1965, 0.6011, 0.8113], ["F", "4e", 0.0253, 0.7067, 0.2483], ["F", "4e", 0.1174, 0.5437, 0.6232], ["F", "4e", 0.1388, 0.0467, 0.6301], ["F", "4e", 0.2394, 0.691, 0.0029], ["F", "4e", 0.3853, 0.5433, 0.3646], ["F", "4e", 0.3948, 0.0558, 0.3776], ["F", "4e", 0.4767, 0.724, 0.7463]], "relaxed_in": "r²SCAN", "starting_structure": "a calculated one from the Materials Project"}, "ground_state": {"method": "r²SCAN", "program": "dft", "energy_above_hull_meV_per_atom": 0, "magnetic_order": "antiferromagnetic"}, "notes_on_the_results": {"notes": ["By Löwdin's projections, Cu's d orbitals hold 8.79 electrons, and dxy + dx²−y² − (dxz + dyz)/2 − dz² is −0.02, with z along the axis of Vzz. These counts move charge from anions to cations, so they compare only between sites with like neighbours, and to about 0.03 electron. A positive imbalance makes Vzz more positive, but uneven p orbitals, which aren't counted, often outweigh it.", "Where the asymmetry is near 1, Vzz's sign and axis say little.", "The remaining notes are on the crystal's structure and ground state.", "Without a U, the gap in r²SCAN of a compound with moments on an open d shell can be several times too narrow."]}, "run_times": {"this_property": ["r²SCAN single point with electric field gradients (40 atoms, 84 k-points, spin-polarised): 2.1 min on 16 vCPUs (AMD EPYC).", "r²SCAN single point (40 atoms, 84 k-points, spin-polarised): 2.7 min on 16 vCPUs (AMD EPYC).", "Together these used 77 vCPU-minutes."]}}